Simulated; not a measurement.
{"material": "amorphous SiO₂/largely crystalline HfO₂ with an oxide layer of 50% Ra and 50% Zr", "family": "dipole layers between amorphous silica and largely crystalline hafnia", "design": {"dopant": "Zr", "codopant": "Ra", "share": 50}, "added_cations_1e14_per_cm2": {"Ra": 3.63, "Zr": 3.63}, "method": "Learned potentials made this structure. NEP89 quenched the two films, and PET-MAD relaxed them, and then, with every mass set to 25 u, melted the middle of the stack at 5000 K, held it at 3200 K for 4.5 ps, cooled it to 1400 K in 9 ps and then to 100 K, and relaxed it. r²SCAN at 500 eV (PAW, Γ point, dipole correction) then relaxed it for up to 12 steps, towards 0.12 eV/Å. Atoms tagged 0 stayed where the potentials put them, and those tagged 2 moved as one body. The undoped stacks' and crystalline oxides' values were calculated beforehand in the DFT code, with the same PAW files. A threshold shift is the vacuum step of a blank, which is the same stack with a layer of HfO₂, less this stack's.", "check_against_measurements": "This method missed its check: for six elements, differences between mean shifts were 0.32 V off, where 0.25 was allowed and predicting no change gives 0.44. That supports a large change's direction, and not its size. The other quantities are unchecked. No measured shift was compared for Ra. No measured shift was compared for Zr.", "limits": "There is no silicon channel, gate metal or fixed charge, and the layer was put at the interface by hand. The potentials have no explicit long-range electrostatics. PET-MAD's energies favour large dipoles more than r²SCAN's do, so it probably exaggerates differences between layers. The slab's free faces can set its gap. The melt's height is fixed by an assumed volume for each oxide, which the added thickness mostly repeats.", "note": "This is one small glass. Its step scatters from glass to glass by 0.6 to 1.2 V, depending on the layer, so only the mean of many is a prediction. A state's shares are as the DFT code divides it among the atoms, and another division would give other shares.", "zero_of_the_shifts": "The blank only adds HfO₂ to HfO₂, which should shift nothing, yet its vacuum step lies 0.26 ± 0.05 V from that of the stack with no layer, for an unknown cause. So the zero of these shifts is unsure by about that much, and those from the blank were mostly more negative than the measured ones.", "threshold_shift_of_all_cells_V": {"mean": -0.737, "standard_error": 0.071, "cells": 128, "mean_from_the_stack_with_no_layer": -0.472}, "r2SCAN": {"vacuum_step_hafnia_less_silica_eV": -1.917, "slab_gap_eV": 3.932, "highest_filled_state_shares": {"O": 0.93, "Si": 0.01, "Hf": 0.02, "Zr": 0.01, "Ra": 0.03}, "lowest_empty_state_shares": {"O": 0.42, "Si": 0.0, "Hf": 0.58, "Zr": 0.0, "Ra": 0.0}, "threshold_shift_V": 0.815, "largest_force_left_eV_per_angstrom": 0.089, "dopants": {"Ra": {"effective_coordination_number": 6.29, "oxygen_bond_angstrom": 2.839, "share_of_its_oxygens_on_Si": 0.48, "share_of_its_oxygens_on_Hf": 0.65}, "Zr": {"effective_coordination_number": 4.75, "oxygen_bond_angstrom": 2.043, "share_of_its_oxygens_on_Si": 0.47, "share_of_its_oxygens_on_Hf": 0.47}}, "Si_O_Si_bridges": 41, "oxygens_on_one_Si": 14, "O_O_bonds": 0}, "structure_from_the_learned_potentials": {"cell_angstrom": [10.5, 10.5, 29.0], "elements": "O Si O Si O O Si Si O Si O Si O O O O Si O O O O Si Si O O O Si O O O O O Si O O O O Si O O O O Si O O Si Si Si O O O Si O O Si O O O O O O Si Si O O O O O Si Si Si Si O O O O O Hf O Hf O Hf O O O O Hf O O O Hf O O O Hf Hf O O O O O Hf O O O Hf O O O O O Hf Hf Hf Hf Hf Hf O O Hf O O O O Hf Hf O Hf O O Hf O Hf O O O O Hf Hf Hf O O O O O O Zr O O Zr O O O O Ra Zr O O Zr O Ra Ra Ra O", "tags": "11000111100000111010100001100110101010001001010000001100100111111111110012121112111122121221121111122122122212211212212221221212222211112212121111111111111111111111", "positions_angstrom": [[4.153, 4.754, 11.848], [5.762, 4.785, 11.708], [5.775, 4.204, 5.3], [0.482, 7.724, 5.943], [7.397, 4.171, 7.31], [2.987, 3.715, 9.703], [5.661, 0.932, 9.628], [5.765, 9.777, 14.157], [6.532, 5.469, 12.961], [7.151, 4.893, 5.863], [1.87, 5.605, 8.179], [2.647, 4.184, 8.189], [4.549, 8.046, 6.201], [10.038, 4.964, 7.175], [6.583, 2.262, 9.292], [6.468, 5.094, 10.252], [6.207, 6.616, 9.659], [0.224, 9.252, 5.399], [7.464, 7.673, 9.542], [6.677, 8.81, 7.314], [5.051, 1.224, 11.116], [1.114, 0.074, 5.852], [10.056, 5.0, 5.544], [2.691, 8.866, 8.104], [0.391, 0.531, 7.22], [2.175, 4.477, 16.258], [2.741, 4.188, 11.231], [0.072, 7.45, 7.519], [1.223, 1.496, 5.07], [10.142, 5.902, 9.643], [0.445, 0.938, 11.965], [8.544, 4.627, 5.039], [3.288, 9.847, 9.282], [0.797, 4.043, 5.063], [6.252, 3.215, 12.187], [3.434, 2.932, 5.354], [6.764, 10.224, 9.525], [5.918, 7.465, 6.832], [4.088, 4.281, 7.454], [10.306, 6.548, 5.061], [5.172, 8.777, 12.983], [8.363, 1.619, 7.405], [0.286, 5.98, 8.199], [0.178, 3.338, 10.358], [2.669, 10.062, 5.905], [10.312, 7.107, 14.143], [9.507, 0.617, 8.027], [7.537, 9.067, 8.66], [5.611, 6.534, 8.124], [2.092, 7.518, 5.891], [8.942, 9.605, 8.132], [4.738, 3.371, 6.257], [8.851, 2.419, 11.97], [9.707, 1.089, 9.602], [7.131, 2.637, 7.794], [1.788, 3.089, 7.317], [10.484, 8.266, 13.019], [5.706, 2.26, 7.028], [6.842, 6.506, 5.895], [9.553, 5.112, 11.959], [4.284, 0.563, 8.767], [10.053, 1.941, 10.956], [4.39, 8.238, 11.636], [5.257, 7.021, 10.955], [2.856, 7.923, 12.024], [4.348, 9.178, 10.325], [6.237, 0.673, 13.346], [1.944, 10.121, 10.124], [5.385, 1.836, 12.564], [0.113, 4.904, 10.823], [1.808, 2.898, 5.679], [3.081, 8.616, 6.539], [2.179, 0.34, 20.257], [2.181, 9.202, 23.957], [9.926, 0.286, 19.884], [5.682, 9.2, 23.953], [5.746, 7.746, 19.412], [0.556, 6.624, 19.873], [1.244, 6.313, 14.424], [3.932, 2.802, 23.519], [0.704, 5.754, 18.081], [3.758, 1.593, 19.696], [7.235, 4.281, 18.664], [3.701, 5.84, 18.091], [3.934, 4.272, 22.128], [7.434, 4.27, 22.137], [0.469, 4.608, 15.295], [2.19, 6.759, 23.901], [10.13, 8.063, 18.684], [0.431, 4.274, 22.14], [7.431, 2.798, 23.524], [2.214, 3.05, 12.2], [5.677, 1.433, 20.202], [9.181, 6.758, 23.908], [4.006, 6.832, 19.762], [0.324, 2.148, 19.925], [0.738, 2.711, 17.966], [2.153, 8.038, 19.668], [2.22, 5.507, 20.267], [2.185, 3.95, 23.949], [7.436, 1.545, 21.937], [7.194, 6.16, 19.582], [3.94, 6.8, 21.943], [0.424, 1.548, 21.942], [1.276, 10.31, 17.448], [5.684, 5.389, 22.425], [0.429, 9.52, 22.143], [7.434, 6.798, 21.946], [9.196, 1.477, 16.291], [3.93, 9.52, 22.136], [9.18, 3.949, 23.957], [2.127, 1.661, 13.594], [2.34, 4.302, 18.33], [3.933, 8.051, 23.53], [0.917, 9.619, 19.205], [0.431, 8.053, 23.536], [9.182, 5.39, 22.433], [7.702, 6.907, 17.764], [5.683, 1.506, 23.889], [7.432, 8.05, 23.533], [3.93, 1.545, 21.937], [9.407, 4.665, 16.652], [7.434, 9.517, 22.139], [5.683, 6.756, 23.902], [0.672, 1.412, 16.345], [0.43, 2.802, 23.527], [9.212, 3.081, 20.357], [5.683, 0.134, 22.42], [0.434, 6.801, 21.951], [9.18, 9.201, 23.961], [2.18, 0.137, 22.426], [5.679, 3.948, 23.95], [9.534, 6.662, 17.185], [4.667, 10.192, 15.316], [0.541, 2.823, 14.548], [9.149, 5.904, 20.237], [2.18, 1.51, 23.894], [9.18, 0.137, 22.427], [7.302, 2.681, 19.952], [2.185, 5.39, 22.427], [2.212, 2.973, 20.024], [9.178, 1.507, 23.9], [4.274, 0.281, 18.137], [5.495, 5.383, 20.36], [2.669, 1.81, 15.658], [7.039, 9.279, 14.963], [8.198, 4.168, 13.037], [10.045, 7.841, 15.644], [0.871, 0.198, 14.737], [7.963, 3.042, 16.804], [9.314, 5.812, 14.29], [1.622, 5.358, 11.228], [7.71, 1.689, 18.361], [4.224, 2.245, 13.607], [8.907, 0.322, 13.845], [4.404, 1.428, 16.537], [5.987, 2.621, 16.286], [8.006, 3.312, 14.749], [1.47, 9.44, 11.917], [2.761, 10.374, 12.993], [4.622, 4.703, 15.166], [6.933, 9.611, 17.783], [2.42, 8.665, 15.581], [3.817, 2.86, 18.045]]}, "structure_after_r2SCAN": {"cell_angstrom": [10.5, 10.5, 29.0], "elements": "O Si O Si O O Si Si O Si O Si O O O O Si O O O O Si Si O O O Si O O O O O Si O O O O Si O O O O Si O O Si Si Si O O O Si O O Si O O O O O O Si Si O O O O O Si Si Si Si O O O O O Hf O Hf O Hf O O O O Hf O O O Hf O O O Hf Hf O O O O O Hf O O O Hf O O O O O Hf Hf Hf Hf Hf Hf O O Hf O O O O Hf Hf O Hf O O Hf O Hf O O O O Hf Hf Hf O O O O O O Zr O O Zr O O O O Ra Zr O O Zr O Ra Ra Ra O", "tags": "11000111100000111010100001100110101010001001010000001100100111111111110012121112111122121221121111122122122212211212212221221212222211112212121111111111111111111111", "positions_angstrom": [[4.343, 4.718, 11.774], [5.938, 4.686, 11.626], [5.775, 4.204, 5.3], [0.482, 7.724, 5.943], [7.397, 4.171, 7.31], [3.062, 3.686, 9.674], [5.648, 0.927, 9.616], [5.953, 9.638, 13.976], [6.76, 5.403, 12.823], [7.151, 4.893, 5.863], [1.87, 5.605, 8.179], [2.647, 4.184, 8.189], [4.549, 8.046, 6.201], [10.038, 4.964, 7.175], [6.577, 2.256, 9.282], [6.608, 5.067, 10.173], [6.26, 6.585, 9.627], [0.224, 9.252, 5.399], [7.499, 7.667, 9.523], [6.677, 8.81, 7.314], [5.033, 1.238, 11.091], [1.114, 0.074, 5.852], [10.056, 5.0, 5.544], [2.691, 8.866, 8.104], [0.391, 0.531, 7.22], [2.614, 4.093, 15.981], [2.9, 4.243, 11.186], [0.072, 7.45, 7.519], [1.223, 1.496, 5.07], [10.181, 5.923, 9.675], [0.672, 1.078, 11.834], [8.544, 4.627, 5.039], [3.284, 9.822, 9.292], [0.797, 4.043, 5.063], [6.388, 3.126, 12.107], [3.434, 2.932, 5.354], [6.771, 10.224, 9.534], [5.918, 7.465, 6.832], [4.088, 4.281, 7.454], [10.306, 6.548, 5.061], [5.295, 8.644, 12.867], [8.363, 1.619, 7.405], [0.286, 5.98, 8.199], [0.35, 3.446, 10.287], [2.669, 10.062, 5.905], [10.516, 6.99, 14.074], [9.507, 0.617, 8.027], [7.537, 9.067, 8.66], [5.611, 6.534, 8.124], [2.092, 7.518, 5.891], [8.942, 9.605, 8.132], [4.738, 3.371, 6.257], [8.993, 2.47, 11.782], [9.807, 1.15, 9.545], [7.131, 2.637, 7.794], [1.788, 3.089, 7.317], [10.655, 8.059, 12.872], [5.706, 2.26, 7.028], [6.842, 6.506, 5.895], [9.954, 5.134, 12.166], [4.271, 0.548, 8.77], [10.252, 2.027, 10.843], [4.429, 8.172, 11.568], [5.274, 6.955, 10.874], [2.932, 7.908, 12.094], [4.376, 9.115, 10.265], [6.344, 0.568, 13.196], [1.95, 10.026, 10.154], [5.483, 1.79, 12.536], [0.314, 4.99, 10.846], [1.808, 2.898, 5.679], [3.081, 8.616, 6.539], [2.241, 0.073, 19.876], [2.304, 8.999, 23.561], [9.951, 0.013, 19.638], [5.804, 8.997, 23.557], [5.858, 7.549, 19.049], [0.647, 6.282, 19.397], [1.38, 6.082, 14.363], [4.055, 2.599, 23.123], [0.879, 5.496, 17.526], [3.892, 1.26, 19.332], [7.301, 4.012, 18.398], [3.924, 5.619, 17.747], [4.057, 4.069, 21.732], [7.557, 4.068, 21.741], [0.784, 4.401, 15.394], [2.313, 6.556, 23.506], [10.16, 7.745, 18.373], [0.554, 4.072, 21.744], [7.554, 2.595, 23.128], [2.34, 3.202, 12.233], [5.819, 0.978, 19.881], [9.304, 6.555, 23.512], [4.137, 6.664, 19.395], [0.418, 1.865, 19.5], [0.826, 2.482, 17.532], [2.22, 7.758, 19.288], [2.352, 5.243, 19.863], [2.308, 3.748, 23.553], [7.559, 1.342, 21.542], [7.303, 5.919, 19.19], [4.063, 6.597, 21.547], [0.547, 1.346, 21.546], [1.209, 10.013, 17.176], [5.807, 5.186, 22.029], [0.552, 9.317, 21.747], [7.558, 6.595, 21.55], [9.191, 1.094, 15.923], [4.053, 9.317, 21.74], [9.303, 3.746, 23.561], [2.267, 1.655, 13.44], [2.62, 4.025, 18.033], [4.056, 7.848, 23.134], [0.904, 9.304, 18.92], [0.554, 7.85, 23.141], [9.305, 5.187, 22.037], [7.732, 6.649, 17.351], [5.806, 1.303, 23.493], [7.555, 7.847, 23.137], [4.053, 1.342, 21.541], [9.453, 4.348, 16.503], [7.557, 9.314, 21.743], [5.806, 6.553, 23.507], [0.657, 1.068, 16.0], [0.553, 2.599, 23.131], [9.332, 2.816, 19.981], [5.806, -0.069, 22.024], [0.557, 6.598, 21.555], [9.303, 8.998, 23.565], [2.303, -0.066, 22.03], [5.802, 3.745, 23.554], [9.533, 6.412, 16.682], [4.947, 10.02, 15.196], [0.652, 2.682, 14.49], [9.26, 5.615, 19.86], [2.303, 1.307, 23.498], [9.303, -0.065, 22.031], [7.41, 2.383, 19.617], [2.308, 5.188, 22.031], [2.298, 2.673, 19.645], [9.301, 1.304, 23.504], [4.306, 0.078, 17.743], [5.593, 5.2, 19.992], [2.695, 1.384, 15.492], [7.258, 9.04, 14.644], [8.403, 4.097, 12.911], [10.35, 7.855, 15.504], [0.965, -0.02, 14.264], [8.108, 2.76, 16.51], [9.385, 5.844, 14.524], [1.845, 5.467, 11.097], [7.854, 1.402, 18.067], [4.389, 2.217, 13.649], [8.982, 0.105, 13.388], [4.525, 1.328, 16.187], [6.131, 2.522, 16.047], [8.115, 3.152, 14.503], [1.586, 9.467, 12.02], [3.057, 10.452, 12.797], [5.074, 4.831, 15.16], [7.077, 9.427, 17.417], [2.634, 8.581, 15.35], [4.109, 2.661, 17.856]]}, "run_times": ["melt and quench of 2 cells with the learned potential PET-MAD, 64 runs (164 atoms): 1,951 to 5,797 s each on 4 vCPUs (AMD EPYC, Intel Xeon).", "r²SCAN relaxation, 128 runs (164 atoms): 260 to 1,866 s each on 16 vCPUs (AMD EPYC, Intel Xeon).", "HSE06 single point, 4 runs (164 atoms): 632 to 1,075 s each on 16 vCPUs (AMD EPYC, Intel Xeon)."]}